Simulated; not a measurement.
{"formula": "ThCuAsO", "space_group": "P4/nmm", "property": "plasma frequency and Fermi velocity", "method": {"name": "r²SCAN", "program": "The DFT code and BoltzTraP2 26.3.1", "known_error": "In our tests on 28 metals, its plasma frequencies missed the measured ones by 13% in the median and were mostly too high, most of all in the magnets Fe and FeSn, at 1.7 and 2.6 times the measured."}, "notes": ["BoltzTraP2 interpolated the bands from 6545 irreducible k-points. The sums over the Fermi surface are at 300 K, without spin–orbit coupling. The plasma frequency is Drude's, unscreened. All electrons are taken to have one mean free path λ, which isn't calculated. Correlations that make electrons heavier are left out.", "The remaining notes are on the crystal's structure and ground state.", "r²SCAN puts Cu's and Ag's filled d levels too high, so such a compound's gap is typically 0.6 to 1.1 eV too narrow, and can close."], "caution": "Some of these results are doubtful; see the notes after them.", "structure": {"origin_choice": 2, "cell": {"a": 3.964, "c": 8.459}, "sites": [["Th", "2c", 0.25, 0.25, 0.3395], ["Cu", "2a", 0.75, 0.25, 0], ["As", "2c", 0.25, 0.25, 0.8241], ["O", "2b", 0.75, 0.25, 0.5]], "relaxed_in": "r²SCAN", "starting_structure": "a calculated one from the Open Quantum Materials Database"}, "values": {"plasma_frequency_eV": 0.72, "rms_fermi_velocity_1e5_m_per_s": 3.32, "resistivity_times_mean_free_path_1e-16_ohm_m2": 341, "lowest_plasma_frequency_eV": 0.36, "highest_plasma_frequency_eV": 0.85, "resistivity_times_mean_free_path_along_best_axis_1e-16_ohm_m2": 260, "resistivity_times_mean_free_path_along_worst_axis_1e-16_ohm_m2": 917}, "ground_state": {"method": "r²SCAN", "program": "dft", "energy_above_hull_meV_per_atom": 0, "magnetic_order": "none"}, "notes_on_the_results": {"notes": ["The plasma frequency is 0.85 eV in the ab plane and 0.36 along c, with a root mean square of 0.72. On their own k-mesh, these sums have 0.030 states per eV and atom at the Fermi level.", "The resistivity times λ is 260 × 10⁻¹⁶ Ω m² in the ab plane and 917 along c, with a harmonic mean of 341.", "In this method it has few carriers, whose number rests on a slight overlap of the bands, so these figures are only rough."]}, "run_times": {"this_property": ["r²SCAN single point with band energies, 2 runs (8 atoms, 384 k-points): 16 s (bands at 72 k-points) and 16 s (bands at 164 k-points) on 4 vCPUs (AMD EPYC).", "r²SCAN single point with band energies, 13 runs (8 atoms, 384 k-points): from 9 s (bands at 320 k-points) to 35 s (bands at 1,636 k-points) on 16 vCPUs (AMD EPYC), summing to 4.2 min.", "BoltzTraP2, band interpolation and Boltzmann transport, 5 runs (8 atoms, 4 bands): from 3 s (72 irreducible k-points) to 47 s (2,400 irreducible k-points) on 4 vCPUs (AMD EPYC), summing to 64 s.", "BoltzTraP2, band interpolation and Boltzmann transport (8 atoms, 4 bands, 6,545 irreducible k-points): 3.1 min on 32 vCPUs (Intel Xeon).", "Together these used 2.9 vCPU-hours."]}}